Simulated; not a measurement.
{"formula": "TeSeO", "space_group": "P2_1/m", "property": "refractive index and optical absorption", "method": {"name": "r²SCAN+rVV10 by independent particles, moved to HSE06's gap, without excitons, local fields, phonons or spin–orbit coupling", "program": "dft", "known_error": "In our tests on 54 crystals with direct gaps over 1.2 eV, it missed the refractive index measured below the gap by 3% on average, while Abbe numbers were about a quarter too high, and absorption near the edge was often only half the measured."}, "notes": ["Local fields would lower the index and the absorption most for light polarised perpendicular to its chains. If p, d or f levels of Te form a band edge, spin–orbit coupling mixes them, which can brighten a weak or forbidden transition, though not one that parity forbids, and can shrink the spread between polarisations.", "The onsets share the error of HSE06's gap. In our tests on 150 semiconductors to which it gave 1 to 4 eV, HSE06 missed the measured gap by 0.3 eV on average, and was up to about 1 eV too narrow in ionic ones.", "Coordinates of k are in the reciprocal axes of the conventional cell.", "The remaining notes are on the crystal's structure and ground state.", "The gap in r²SCAN+rVV10 is typically 20 to 30% too narrow, by our tests."], "caution": "Some of these results are doubtful; see the notes after them.", "structure": {"cell": {"a": 4.264, "b": 3.704, "c": 7.868, "beta": 96.28}, "sites": [["Te", "2e", 0.0633, 0.25, 0.3232], ["Se", "2e", 0.2778, 0.25, 0.8499], ["O", "2e", 0.7828, 0.25, 0.4998]], "relaxed_in": "r²SCAN+rVV10", "starting_structure": "a calculated one from the Alexandria database"}, "values": {"refractive_index_at_long_wavelengths": 3.14, "electronic_permittivity": 9.88, "refractive_index_at_589_nm": 3.71, "refractive_index_at_589_nm_by_polarisation": {"at 39° from a": 2.69, "at 45° from c": 4.01, "along b": 4.24}, "birefringence_at_long_wavelengths": 1.127, "birefringence_at_589_nm": 1.548, "abbe_number": null, "onset_of_direct_absorption_at_1_per_μm_eV": 2.18, "onset_above_band_gap_eV": 0.24, "onset_of_direct_absorption_at_10_per_μm_eV": 2.66, "direct_absorption_at_589_nm_per_μm": 0.42, "efficiency_of_an_ideal_solar_cell_0.5_μm_thick_by_direct_absorption_percent": 16.4}, "ground_state": {"method": "r²SCAN+rVV10", "program": "dft", "energy_above_hull_meV_per_atom": 82, "magnetic_order": "none"}, "notes_on_the_results": {"notes": ["Every transition is moved up by 0.44 eV, which makes the least direct gap 2.08 eV, as in HSE06. The band gap in HSE06 is 1.94 eV, and without phonons nothing is absorbed between the two.", "The transition across r²SCAN+rVV10's least direct gap, at a point near k = (0.35, 0, 0.13), is weak: its Kane energy 2|p|²/m is 0.78 eV, as a mean over polarisations. The first transition at that point whose mean Kane energy is 1 eV or more lies 0.58 eV higher.", "Some polarisation reaches 1 per μm at 2.10 eV, and at 2.46 eV all of them do, a spread of 0.36 eV. The first polarisation lies at 22° from a and the last at 28° from c, 78° apart.", "Up to 9 eV, the mean ε₂, smoothed, has a peak of 19 at 3.5 eV.", "Light of 589 nm lies above the direct gap, so the index there is the real part of a complex one, which we haven't tested and which can change fast with the wavelength. The mean index rises by 0.6832 from 656 to 486 nm, for an Abbe number of 4.0, which doesn't count, since the crystal absorbs at or near those wavelengths.", "Sunlight (AM1.5G) offers 15.9 mA/cm² above the band gap of 1.94 eV, of which a film 500 nm thick on a mirror, with no reflection at its front, absorbs 10.9 by direct transitions. With only the radiative loss of a perfect absorber with that gap, a film's efficiency would be 16.4%.", "Spin–orbit coupling, which is left out, narrows the least direct gap by 0.10 eV, and may move the onsets by as much."]}, "run_times": {"this_property": ["HSE06 single point with band energies (6 atoms, 72 k-points, bands at 8 k-points): 14 s on 16 vCPUs (AMD EPYC).", "r²SCAN+rVV10 single point with independent-particle optics, 2 runs (6 atoms, 144 k-points): 13 s (1 k-point for the optics, 11 empty bands) and 2.9 min (25 empty bands) on 4 vCPUs (AMD EPYC).", "Together these used 16 vCPU-minutes."]}}